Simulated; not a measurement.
{"subject": "Diffusion of one Rh adatom on monolayer 1T-HfSe₂", "series": ["Adatoms on monolayer 1T-HfSe₂, in which the adatom changes", "Rh adatoms on free-standing monolayers, in which the monolayer changes"], "substrate": "The cell has Hf₁₆Se₃₂ and one adatom, in 15.02 × 15.02 Å at 60°, and is 18.6 Å high. The sheet is free-standing, with no atom held, and its unstrained r²SCAN+rVV10 lattice constant is 3.755 Å. The clean slab was relaxed in each semilocal method, also from one random shake, which found nothing lower by over 0.02 eV.", "method": {"r²SCAN+rVV10": "Plane-wave PAW in the DFT code, with a cutoff of 450 eV (the middle of a smooth one), 2 × 2 k-points centred on Γ, Gaussian smearing of 0.01 eV extrapolated to zero, and a dipole correction. Spin is collinear, with a free moment. Each site and saddle is converged to 0.03 eV/Å on DFT's own forces, and each saddle's DFT curvature along its path is negative or nearly zero, unless a doubt says otherwise. Forces had an SCF tolerance of 1e-6 eV an atom, which is looser than the default. Each energy had the default, and the program's search for lower electronic states.", "rev-vdW-DF2": "Converged in the same way at its own lattice constant (-0.1%), with a cutoff of 420 eV. r²SCAN+rVV10's points didn't give its barriers, so it had a search of its own, from those paths.", "PBEsol": "Converged in the same way at its own lattice constant (-1.2%), with a cutoff of 420 eV. Its points began at r²SCAN+rVV10's, and it had no search of its own for other sites or paths.", "HSE06+D3(BJ)": "Single points on r²SCAN+rVV10's structures, at 420 eV, with the search for lower electronic states. D3 has its published weights, under which its coefficients can jump along a path, so the barriers are HSE06's without it. Only each route's highest saddle was repeated.", "search": "The learned potential PET-MAD-S v1.6.0 and then PET-OMat-S v1.0.0, corrected to this case's 33 r²SCAN+rVV10 points, proposed the structures. From 8 unlike places it found 4 sites and traced 4 paths between sites. Exchange with the surface's atoms isn't covered. Every energy here is DFT's, but which sites a saddle joins, and the stability of each point in other directions, rest on that corrected potential.", "left_out": "The energies have no zero-point or thermal part, and no spin–orbit coupling. The cell is neutral, and the surface has no defects but those named."}, "known_errors": ["Against 87 measured barriers on flat faces, mostly of metals, r²SCAN+rVV10's median error is 26% (0.08 eV), more often too high than too low, which misses our mark of 20%. Between cases that share an adatom or a substrate and differ by over 0.1 eV, it has the right order in 169 of 186 pairs, with a mean error of 47% of the mean difference. The measurements have errors too, and those of different laboratories sometimes differ severalfold. Only 9 of them aren't on metals (Ge(001), Si(001), TiO2(110), graphene), and there the median error is 31% (0.09 eV), or 26% in PBEsol.", "Against 26 measured adsorption energies of metal atoms, nearly all on metals, r²SCAN+rVV10's median error is 26% (0.53 eV; always guessing the measured median gives 15%), and it binds too strongly in 21. That misses our mark of 10%.", "A harder search from other starts, begun on another potential, was made for 10 random cases of this sort. It changed 1 of 8 barriers by over 0.03 eV (+0.03 eV), and 1 more had a value in only one of the searches. Rearranged structures are only met by chance, and it met one over 0.1 eV below the usual search's lowest in none of those cases. In one its lowest site was 0.4 eV (15%) higher.", "In 5 random cases on sheets, a wider cell changed barriers by a mean of 0.01 eV (2% of their mean size) and at most 0.02 eV, and adsorption energies by a mean of 0.03 eV (1% of their mean size) and at most 0.08 eV. In 1 case the larger cell gave no barrier."], "meanings": "An adsorption energy is from the clean slab and the free atom, and is negative where the atom binds. A barrier for hopping is the highest saddle on the lowest route that was found from the adatom's lowest site to a copy of it, less that site's energy. A structure counts as rearranged, and not as a site, if an atom of the slab has left its place, or if the adatom lies over 2 Å below where it would touch the slab from above (by covalent radii).", "doubts": ["Some of these results are doubtful; see the notes after them."], "energies_eV": {"barrier for hopping, in the easiest direction": {"r²SCAN+rVV10": 0.644, "rev-vdW-DF2": 0.756, "PBEsol": 0.895, "HSE06": 0.69}, "adsorption energy": {"r²SCAN+rVV10": -4.139, "rev-vdW-DF2": -4.737, "PBEsol": -5.535, "HSE06+D3(BJ)": -3.871}}, "agreement_between_methods": ["The barrier for hopping spans 0.251 eV among these 4 methods, or 34% of their mean size.", "The adsorption energy spans 1.664 eV among these 4 methods, or 36% of their mean size.", "They agree on the sign of each energy that more than one of them gives."], "rates_per_second": {"about": "At 25, 100, 250 and 400 °C, for crossing one copy of that saddle from the site that its barrier counts from, by transition-state theory with no tunnelling or recrossing. Every method takes r²SCAN+rVV10's prefactors, which treat the adatom alone, on a held slab, as a quantum harmonic oscillator. The prefactors haven't been checked against measurements, and an error of 0.1 eV in a barrier changes a rate 49-fold at 25 °C and 5.6-fold at 400 °C.", "hopping, in the easiest direction": {"prefactor": "3.6e12, 3.6e12, 3.6e12, 3.6e12 (from vibrations of 3.9, 4.9 and 5.2 THz at the site, and 4.4 and 6.3 THz across the saddle)", "r²SCAN+rVV10": "4.7e1, 7.3e3, 2.3e6, 5.4e7", "rev-vdW-DF2": "6.0e-1, 2.2e2, 1.9e5, 7.9e6", "PBEsol": "2.7e-3, 3.0e0, 8.6e3, 7.2e5", "HSE06": "7.9e0, 1.7e3, 8.1e5, 2.5e7", "fastest_over_slowest": "1.7e4, 2.5e3, 2.6e2, 76"}}, "routes_in_r²SCAN+rVV10": {"barrier for hopping, in the easiest direction": "Routes of this height span the whole plane. On the corrected potential one of them has 4 moves, of 1.5, 0.8, 0.8 and 1.5 Å, and advances by (1.9, 3.3) Å."}, "sites_and_saddles_in_r²SCAN+rVV10": {"lowest site": {"place": "the site above a chalcogen of the lower plane", "nearest_neighbours_A": "3 Se at 2.41, 1 Hf at 2.84, 2 Hf at 2.85", "height_over_the_clean_slab's_outermost_atom_A": 0.47, "most_displaced_atom_of_the_slab": "Se, by 0.25 Å", "adatom's_Bader_charge_e": -0.22, "adatom's_Hirshfeld_moment_muB": 0.56, "cell's_moment_muB": 1.0, "highest_filled_and_lowest_empty_level_at_the_sampled_k_points_from_the_vacuum_eV": {"HSE06+D3(BJ)": [-5.71, -4.91]}, "atoms_around_the_adatom_A": "Rh 0.00 0.00 0.00; Se 2.06 -1.19 -0.36; Se 0.01 2.38 -0.35; Se -2.06 -1.20 -0.35; Hf -1.82 1.05 -1.91; Hf 1.84 1.05 -1.90; Hf 0.01 -2.12 -1.90; Se 0.01 -0.01 -3.57"}, "saddle of the hop": {"energy_over_the_lowest_site_eV": 0.644, "nearest_neighbours_A": "1 Se at 2.40, 1 Hf at 2.42", "height_over_the_clean_slab's_outermost_atom_A": 0.02, "most_displaced_atom_of_the_slab": "Se, by 0.81 Å", "adatom's_Bader_charge_e": -0.25, "adatom's_Hirshfeld_moment_muB": 0.58, "cell's_moment_muB": 1.0, "highest_filled_and_lowest_empty_level_at_the_sampled_k_points_from_the_vacuum_eV": {"r²SCAN+rVV10": [-5.85, -5.23], "HSE06+D3(BJ)": [-6.07, -4.81]}, "adatom's_rough_share_of_the_motion_along_the_path": 0.63, "atoms_around_the_adatom_A": "Rh 0.00 0.00 0.00; Se 1.04 -2.11 0.44; Hf 0.84 0.76 -2.14; Se -1.24 2.09 0.07; Hf -0.87 -2.48 -1.36; Se 2.49 1.65 -0.17; Se -2.81 -1.38 0.10; Hf -2.78 0.73 -1.54; Se -1.15 -0.49 -3.29; Hf 2.75 -2.62 -1.48"}, "other site 1": {"energy_over_the_lowest_site_eV": 0.587, "nearest_neighbours_A": "1 Hf at 2.37", "height_over_the_clean_slab's_outermost_atom_A": -0.1, "most_displaced_atom_of_the_slab": "Hf, by 0.78 Å", "adatom's_Bader_charge_e": -0.24, "adatom's_Hirshfeld_moment_muB": 0.53, "cell's_moment_muB": 1.0, "highest_filled_and_lowest_empty_level_at_the_sampled_k_points_from_the_vacuum_eV": {"r²SCAN+rVV10": [-5.73, -5.23]}, "atoms_around_the_adatom_A": "Rh 0.00 0.00 0.00; Hf -0.70 0.40 -2.23; Se 1.54 1.82 0.41; Se -0.81 -2.24 0.40; Se -2.30 1.33 -0.13; Hf 2.97 0.43 -1.30; Hf 1.11 -2.79 -1.30; Se 3.05 -1.76 0.22; Se 1.40 -0.81 -3.17; Hf 1.27 3.69 -1.44; Hf -2.57 -2.95 -1.44"}}, "in_the_other_searches": {"rev-vdW-DF2": {"lowest site": {"place": "the site above a chalcogen of the lower plane", "nearest_neighbours_A": "3 Se at 2.42, 3 Hf at 2.83", "size_of_the_adatom's_moment_muB": 0.0}, "saddle of the easiest hop": {"nearest_neighbours_A": "1 Se at 2.37, 1 Hf at 2.39", "size_of_the_adatom's_moment_muB": 0.23}}}, "clean_surface": {"band_edges_on_a_Γ_centred_3x3_mesh_from_the_vacuum_eV": {"r²SCAN+rVV10": [-5.9, -4.94], "HSE06+D3(BJ)": [-6.1, -4.78]}, "the_same_at_the_k_points_of_the_adatom's_runs,_which_can_miss_the_edges": {"r²SCAN+rVV10": [-5.9, -4.95], "HSE06+D3(BJ)": [-6.1, -4.78]}}, "free_atom": {"moment_muB": {"r²SCAN+rVV10": 3.0, "rev-vdW-DF2": 3.0, "PBEsol": 3.0, "HSE06+D3(BJ)": 3.0}}, "notes_on_the_results": {"doubts": ["In r²SCAN+rVV10 the lowest site has partly filled or nearly touching levels, so the energy and moment there may depend on the cell and the k-mesh, and no polaron was sought."]}, "run_times": ["r²SCAN+rVV10 scan of a sheet's lattice constant in the DFT code (3 atoms): 20 s on 8 vCPUs (AMD EPYC).", "r²SCAN+rVV10 relaxation of a clean slab (48 atoms): 264 s on 16 vCPUs (AMD EPYC).", "search for sites and paths on the learned potential PET-MAD-S v1.6.0 (49 atoms): 253 s on 8 vCPUs (AMD EPYC).", "r²SCAN+rVV10 single points that steer the search in the DFT code, 7 runs (49 atoms): 16 to 35 s each on one H100.", "search for sites and paths on the learned potential PET-OMat-S v1.0.0, corrected to the DFT points so far, 8 runs (49 atoms): 94 to 364 s each on 8 vCPUs (AMD EPYC, Intel Xeon).", "r²SCAN+rVV10 points that settle a minimum, and its search for lower states, in the DFT code, 2 runs (49 atoms): 34 to 35 s each on one H100.", "r²SCAN+rVV10 points that settle a saddle, and its search for lower states, in the DFT code, 3 runs (49 atoms): 50 to 61 s each on one H100.", "r²SCAN+rVV10 single point of a clean slab, with the search for lower states, in the DFT code (48 atoms): 236 s on 16 vCPUs (AMD EPYC).", "r²SCAN+rVV10 states of a free atom in the DFT code (1 atoms): 35 s on 8 vCPUs (AMD EPYC).", "r²SCAN+rVV10 single point of a clean slab, for its band edges, in the DFT code (48 atoms): 9 s on one H200.", "r²SCAN+rVV10 single points for the adatom's vibrations in the DFT code, 2 runs (49 atoms): 31 to 41 s each on one H100.", "rev-vdW-DF2 scan of a sheet's lattice constant in the DFT code (3 atoms): 25 s on 8 vCPUs (AMD EPYC).", "rev-vdW-DF2 relaxation of a clean slab, 2 runs (48 atoms): 17 to 152 s each on 16 vCPUs (AMD EPYC).", "rev-vdW-DF2 single point of a clean slab, with the search for lower states, in the DFT code (48 atoms): 123 s on 16 vCPUs (AMD EPYC).", "rev-vdW-DF2 states of a free atom in the DFT code (1 atoms): 26 s on 8 vCPUs (AMD EPYC).", "rev-vdW-DF2 points that settle a minimum, and its search for lower states, in the DFT code, 3 runs (49 atoms): 28 to 34 s each on one H100.", "rev-vdW-DF2 points that settle a saddle, and its search for lower states, in the DFT code, 2 runs (49 atoms): 39 to 70 s each on one H100.", "rev-vdW-DF2 single points that steer the search in the DFT code, 2 runs (49 atoms): 12 to 19 s each on one H100.", "PBEsol scan of a sheet's lattice constant in the DFT code (3 atoms): 18 s on 8 vCPUs (AMD EPYC).", "PBEsol relaxation of a clean slab, 2 runs (48 atoms): 10 to 121 s each on 16 vCPUs (AMD EPYC).", "PBEsol single point of a clean slab, with the search for lower states, in the DFT code (48 atoms): 105 s on 16 vCPUs (AMD EPYC).", "PBEsol states of a free atom in the DFT code (1 atoms): 15 s on 8 vCPUs (AMD EPYC).", "PBEsol points that settle a minimum, and its search for lower states, in the DFT code (49 atoms): 38 s on one H100.", "PBEsol points that settle a saddle, and its search for lower states, in the DFT code, 2 runs (49 atoms): 50 to 53 s each on one H100.", "HSE06+D3(BJ) single point of a clean slab, with the search for lower states, in the DFT code (48 atoms): 45 s on one H200.", "HSE06+D3(BJ) states of a free atom in the DFT code (1 atoms): 34 s on 8 vCPUs (AMD EPYC).", "HSE06+D3(BJ) single point of a clean slab, for its band edges, in the DFT code (48 atoms): 15 s on one H200.", "HSE06+D3(BJ) single points, with the search for lower states, in the DFT code (49 atoms): 175 s on one H100."]}